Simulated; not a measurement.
{"material": "Co(0001) on O-ended PdCoO₂(0001) (delafossite structure)", "family": "metal films on metallic oxides", "design": {"metal": "Co(0001)", "substrate": "PdCoO2(0001):O"}, "interface": "Co(0001) on O-ended PdCoO₂(0001) (delafossite structure)", "metal_structure": "hcp", "model": "A clean film on a clean face, at 0 K. It is strained to a common cell with at least six of its atoms to a layer, and never to a smaller one or a multiple of that, even where the two lattices match, so it usually meets the face at many different sites. The work of adhesion is the work to part them, or twice the metal's surface energy if that is less. The contact angle follows from it by the Young–Dupré equation.", "method": "r²SCAN+rVV10 with PAW at 450 eV, in the DFT code. The learned potential PET-MAD searched for the face's reconstruction and the film's placing, and DFT relaxed the lowest that it found, with the ceramic's lower half held and the film's outer layers rigid. There is no dipole correction. Each material's crystal and surface energy, and an insulator's band edges, were calculated once beforehand, and aren't among this design's timed runs.", "check_against_measurements": {"summary": "No measurement of wetting was found for these crystals, so the values are unchecked. On insulating oxides and halides, the same method's changes were 0.73 J/m² off, against 0.84 for predicting none.", "properties": {}}, "warnings": ["This face's ending names its highest atoms, or an ionic crystal's highest cation, which needn't make up its whole outer plane.", "The pair was screened for reactions by a potential with no spin, which can miss this metal's."], "caution": "Some of these results are doubtful; see the notes after them.", "work_of_adhesion_J_per_m2": 3.34, "work_to_part_J_per_m2": 3.34, "work_to_part_before_sides_relax_J_per_m2": 3.78, "work_to_part_by_PET_MAD_J_per_m2": 3.0, "given_back_as_sides_relax_J_per_m2": {"film": 0.09, "ceramic": 0.35}, "contact_angle_degrees": 72, "metal_surface_energy_J_per_m2": 2.55, "ceramic_surface_energy_mean_of_both_faces_J_per_m2": 2.5, "first_layer_above_highest_ceramic_atom_angstrom": 1.83, "first_layer_to_nearest_ceramic_atom": {"Co–Pd": {"least_angstrom": 5.85, "mean_angstrom": 5.92, "film_atoms": 9, "film_atoms_near_the_least": 9, "near_means_within_angstrom": 0.35}, "Co–O": {"least_angstrom": 1.92, "mean_angstrom": 2.1, "film_atoms": 9, "film_atoms_near_the_least": 7, "near_means_within_angstrom": 0.35}, "Co–Co": {"least_angstrom": 2.95, "mean_angstrom": 3.07, "film_atoms": 9, "film_atoms_near_the_least": 8, "near_means_within_angstrom": 0.35}}, "in_the_top_angstrom_of_a_cell_of_the_bare_face": "1 O and 1 Co", "area_angstrom2": 48.0, "film_principal_strains": [0.0069, 0.0069], "angle_as_laid_between_film_shortest_in_plane_bond_and_face_shortest_repeat_degrees": 19.1, "k_mesh": [4, 4, 1], "crystals": ["PdCoO₂ is indexed in R-3m, with a = 2.814 Å, c = 17.721 Å, as DFT relaxed it. It started from the Materials Project's entry mp-18919, which PET-MAD relaxed first."], "structure_relaxed_by_PET_MAD": {"cell_angstrom": [[-7.034, 2.437, 0.0], [1.407, -7.31, 0.0], [0.0, 0.0, 28.569]], "elements": ["Pd", "Pd", "Pd", "Pd", "Pd", "Pd", "Pd", "O", "O", "O", "O", "O", "O", "O", "Co", "Co", "Co", "Co", "Co", "Co", "Co", "O", "O", "O", "O", "O", "O", "O", "Pd", "Pd", "Pd", "Pd", "Pd", "Pd", "Pd", "O", "O", "O", "O", "O", "O", "O", "Co", "Co", "Co", "Co", "Co", "Co", "Co", "O", "O", "O", "O", "O", "O", "O", "Co", "Co", "Co", "Co", "Co", "Co", "Co", "Co", "Co", "Co", "Co", "Co", "Co", "Co", "Co", "Co", "Co", "Co", "Co", "Co", "Co", "Co", "Co", "Co", "Co", "Co", "Co", "Co", "Co", "Co", "Co", "Co", "Co", "Co", "Co", "Co"], "positions_angstrom": [[-1.404, -4.057, 5.5], [-2.811, -1.62, 5.5], [-4.218, 0.816, 5.5], [-5.625, -1.62, 5.5], [0.003, -1.62, 5.5], [0.003, -6.494, 5.5], [-4.218, -4.057, 5.5], [-1.406, -4.061, 7.548], [-2.813, -1.624, 7.548], [-4.22, 0.813, 7.548], [-5.627, -1.624, 7.548], [0.0, -1.624, 7.548], [0.001, -6.498, 7.548], [-4.22, -4.061, 7.548], [-2.813, -4.873, 8.507], [-4.22, -2.436, 8.507], [-5.627, 0.0, 8.507], [0.0, -4.873, 8.507], [-1.406, -2.436, 8.507], [-2.813, 0.0, 8.507], [-5.627, -4.873, 8.507], [-2.814, -3.249, 9.472], [-4.221, -0.812, 9.472], [-5.627, 1.624, 9.472], [-0.0, -3.249, 9.472], [-1.407, -0.812, 9.472], [-1.407, -5.686, 9.472], [-5.627, -3.249, 9.472], [-2.83, -3.245, 11.458], [-4.238, -0.807, 11.47], [-5.628, 1.623, 11.471], [-0.015, -3.26, 11.458], [-1.41, -0.814, 11.458], [-1.422, -5.697, 11.471], [-5.638, -3.252, 11.466], [-2.848, -3.238, 13.448], [-4.255, -0.796, 13.48], [-5.627, 1.621, 13.48], [-0.031, -3.271, 13.447], [-1.411, -0.814, 13.447], [-1.441, -5.709, 13.481], [-5.65, -3.253, 13.462], [-1.447, -4.065, 14.398], [-2.83, -1.615, 14.397], [-4.244, 0.808, 14.471], [-5.662, -1.63, 14.416], [-0.017, -1.643, 14.396], [-0.017, -6.511, 14.417], [-4.24, -4.056, 14.418], [-2.863, -4.803, 15.459], [-4.237, -2.373, 15.434], [-5.703, -0.062, 15.455], [-0.085, -4.901, 15.435], [-1.431, -2.439, 15.361], [-2.762, -0.016, 15.454], [-5.599, -4.92, 15.431], [-7.065, -7.305, 17.197], [-7.809, -2.394, 17.209], [-4.662, -7.934, 17.227], [-7.726, -4.911, 17.226], [-5.655, -3.235, 17.344], [-9.469, -6.679, 17.21], [-5.319, -5.526, 17.21], [-10.218, -1.757, 17.228], [-9.883, -4.049, 17.304], [-8.91, -1.348, 19.118], [-8.471, -3.734, 19.129], [-6.569, -2.094, 19.139], [-8.022, -6.243, 19.118], [-6.198, -4.597, 19.136], [-11.247, -0.587, 19.138], [-5.67, -7.0, 19.118], [-10.862, -2.989, 19.13], [-10.308, -5.432, 19.128], [-7.066, -7.3, 21.066], [-8.004, -2.426, 21.066], [-4.721, -8.112, 21.066], [-7.535, -4.863, 21.066], [-5.659, -3.239, 21.066], [-9.411, -6.488, 21.066], [-5.19, -5.676, 21.066], [-10.349, -1.614, 21.066], [-9.88, -4.051, 21.066], [-8.942, -1.344, 23.069], [-8.473, -3.78, 23.069], [-6.597, -2.156, 23.069], [-8.004, -6.217, 23.069], [-6.128, -4.592, 23.069], [-11.287, -0.531, 23.069], [-5.659, -7.029, 23.069], [-10.818, -2.968, 23.069], [-10.349, -5.405, 23.069]]}, "structure_relaxed_by_DFT": {"cell_angstrom": [[-7.034, 2.437, 0.0], [1.407, -7.31, 0.0], [0.0, 0.0, 28.569]], "elements": ["Pd", "Pd", "Pd", "Pd", "Pd", "Pd", "Pd", "O", "O", "O", "O", "O", "O", "O", "Co", "Co", "Co", "Co", "Co", "Co", "Co", "O", "O", "O", "O", "O", "O", "O", "Pd", "Pd", "Pd", "Pd", "Pd", "Pd", "Pd", "O", "O", "O", "O", "O", "O", "O", "Co", "Co", "Co", "Co", "Co", "Co", "Co", "O", "O", "O", "O", "O", "O", "O", "Co", "Co", "Co", "Co", "Co", "Co", "Co", "Co", "Co", "Co", "Co", "Co", "Co", "Co", "Co", "Co", "Co", "Co", "Co", "Co", "Co", "Co", "Co", "Co", "Co", "Co", "Co", "Co", "Co", "Co", "Co", "Co", "Co", "Co", "Co", "Co"], "positions_angstrom": [[-1.404, -4.057, 5.5], [-2.811, -1.62, 5.5], [-4.218, 0.816, 5.5], [-5.625, -1.62, 5.5], [0.003, -1.62, 5.5], [0.003, -6.494, 5.5], [-4.218, -4.057, 5.5], [-1.406, -4.061, 7.548], [-2.813, -1.624, 7.548], [-4.22, 0.813, 7.548], [-5.627, -1.624, 7.548], [0.0, -1.624, 7.548], [0.001, -6.498, 7.548], [-4.22, -4.061, 7.548], [-2.813, -4.873, 8.507], [-4.22, -2.436, 8.507], [-5.627, 0.0, 8.507], [0.0, -4.873, 8.507], [-1.406, -2.436, 8.507], [-2.813, 0.0, 8.507], [-5.627, -4.873, 8.507], [-2.814, -3.249, 9.472], [-4.221, -0.812, 9.472], [-5.627, 1.624, 9.472], [0.0, -3.249, 9.472], [-1.407, -0.812, 9.472], [-1.407, -5.686, 9.472], [-5.627, -3.249, 9.472], [-2.811, -3.255, 11.461], [-4.223, -0.814, 11.466], [-5.618, 1.622, 11.466], [0.004, -3.258, 11.46], [-1.403, -0.816, 11.459], [-1.404, -5.697, 11.467], [-5.623, -3.255, 11.466], [-2.81, -3.263, 13.456], [-4.224, -0.815, 13.47], [-5.608, 1.618, 13.47], [0.01, -3.267, 13.453], [-1.4, -0.818, 13.45], [-1.402, -5.707, 13.473], [-5.618, -3.261, 13.468], [-1.398, -4.071, 14.407], [-2.805, -1.637, 14.402], [-4.214, 0.8, 14.434], [-5.622, -1.635, 14.418], [0.004, -1.637, 14.399], [0.008, -6.514, 14.417], [-4.21, -4.073, 14.419], [-2.803, -4.858, 15.435], [-4.214, -2.426, 15.449], [-5.65, -0.024, 15.42], [-0.003, -4.9, 15.452], [-1.401, -2.444, 15.365], [-2.785, -0.027, 15.421], [-5.602, -4.9, 15.433], [-7.049, -7.287, 17.289], [-7.921, -2.394, 17.269], [-4.673, -7.973, 17.238], [-7.652, -4.876, 17.241], [-5.669, -3.21, 17.359], [-9.424, -6.553, 17.276], [-5.256, -5.581, 17.281], [-10.271, -1.679, 17.23], [-9.88, -4.023, 17.38], [-8.953, -1.316, 19.213], [-8.456, -3.752, 19.23], [-6.601, -2.129, 19.241], [-7.99, -6.195, 19.217], [-6.129, -4.575, 19.242], [-11.284, -0.51, 19.239], [-5.655, -7.021, 19.218], [-10.83, -2.938, 19.23], [-10.345, -5.401, 19.228], [-7.061, -7.284, 21.274], [-7.999, -2.411, 21.274], [-4.716, -8.097, 21.274], [-7.53, -4.848, 21.274], [-5.654, -3.223, 21.274], [-9.406, -6.472, 21.274], [-5.185, -5.66, 21.274], [-10.344, -1.599, 21.274], [-9.875, -4.035, 21.274], [-8.937, -1.328, 23.278], [-8.468, -3.765, 23.278], [-6.592, -2.14, 23.278], [-7.999, -6.201, 23.278], [-6.123, -4.577, 23.278], [-11.282, -0.516, 23.278], [-5.654, -7.014, 23.278], [-10.813, -2.952, 23.278], [-10.344, -5.389, 23.278]]}, "notes_on_the_results": {"known_limit": "There is no Hubbard U, and no spin unless the metal is a magnet, so the oxide's metal ions at the cut face may be poorly described. ", "warnings": ["Some of the ceramic's atoms have moments in the joined cell, so its bare slab was relaxed with spin too, from those moments. That lowered it by 0.37 J/m², with moments that ended at up to 0.52 μB. The work to part allows for this, though only roughly, since the two cells' moments needn't be arranged alike. The ceramic's surface energy doesn't."]}, "run_times": ["search of a film's placings with PET-MAD (92 atoms): 74 s on 16 vCPUs (AMD EPYC).", "r²SCAN+rVV10 relaxation of a slab, 6 runs (36 to 92 atoms): 49 to 2,239 s each on 16 vCPUs (AMD EPYC, Intel Xeon)."]}